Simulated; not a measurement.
{"formula": "Cu4CrS4", "space_group": "I-42m", "property": "magnetic ground state among collinear orders", "method": {"name": "r²SCAN", "program": "dft", "known_error": "On metals of V to Ni other than oxides and halides in our tests, it told rightly whether a magnet has a net moment or is an antiferromagnet in 82 of 96, made strong magnets' net moments 14% too large on average, and gave moments to 13 of 22 that have no magnetic order. Its competing phases and elements may have used any of our builds. Put on one zero, their energies agreed within 0.13 meV per atom in nine of ten, but about one magnetic run in fifty ended in another state."}, "notes": ["The moments are spins alone, and a site's is that within a sphere whose radius is about 0.4 of its atom's shortest bond.", "A label such as Cu1 counts that element's sites, in the structure's order.", "The polarisation is averaged over about 0.1 eV.", "r²SCAN can give a metal moments that are too large, or that the real one lacks, and can choose the wrong order."], "caution": "Some of these results are doubtful; see the notes after them.", "structure": {"cell": {"a": 5.398, "c": 10.4}, "sites": [["Cu", "4c", 0, 0.5, 0], ["Cu", "4e", 0, 0, 0.2633], ["Cr", "2a", 0, 0, 0], ["S", "8i", 0.2391, 0.2391, 0.1254]], "relaxed_in": "r²SCAN", "starting_structure": "a calculated one from the Alexandria database"}, "values": {"magnetic_order": "ferromagnetic", "kind_of_order_is_decided_in_this_method": true, "net_moment_μB_per_formula_unit": 2.0, "magnetisation_T": 0.15, "site_moments_μB": {"Cu1": -0.06, "Cu2": -0.08, "Cr": 2.19, "S": -0.04}, "spin_polarisation_at_fermi_level_percent": 100, "whole_band_gap_of_the_insulating_spin_eV": 1.62, "list_of_orders": [{"order": "parallel spins", "energy_meV_per_magnetic_atom": 0}, {"order": "spins opposed in 1/4 of the Cr–Cr pairs at 5.40 Å and 1/4 at 6.45 Å", "energy_meV_per_magnetic_atom": 22}, {"order": "spins opposed in all of the Cr–Cr pairs at 5.40 Å and half at 6.45 Å", "energy_meV_per_magnetic_atom": 27}, {"order": "spins opposed in half of the Cr–Cr pairs at 5.40 Å and half at 6.45 Å", "energy_meV_per_magnetic_atom": 38}]}, "ground_state": {"method": "r²SCAN", "program": "dft", "energy_above_hull_meV_per_atom": 73}, "notes_on_the_results": {"notes": ["By their coarse meshes of k-points, the list's energies can be several meV off.", "This is the lowest state found from eight collinear starts. The list's distances and energies, per Cr, are from rougher runs with fewer k-points, on the structure relaxed from parallel spins. With the two compared states relaxed and with the full k-points, the best other state of short period (spins opposed in all of the pairs at 5.40 Å and half at 6.45 Å) lies 23 meV per Cr higher. An order that turns over less often, as with two layers up and two down, or unevenly, as with one spin in four, lies closer to parallel spins, at +20 meV per Cr with the full k-points, but isn't counted as the best other state. The list leaves out further states, from +46 up.", "It is a half-metal, with its gap in the minority spin."]}}